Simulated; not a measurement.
{"formula": "Ni2RuS4", "space_group": "Imma", "property": "magnetic ground state among collinear orders", "method": {"name": "r²SCAN", "program": "dft", "known_error": "On metals with no moment on V to Ni or in an f shell in our tests, it told rightly whether a magnet has a net moment or is an antiferromagnet in 4 of 7, gave moments to 7 of 18 that have no magnetic order, and made weak magnets' moments several times too large. Its competing phases and elements may have used any of our builds. Put on one zero, their energies agreed within 0.13 meV per atom in nine of ten, but about one magnetic run in fifty ended in another state."}, "notes": ["The moments are spins alone, and a site's is that within a sphere whose radius is about 0.4 of its atom's shortest bond.", "A label such as Ni1 counts that element's sites, in the structure's order.", "The polarisation is averaged over about 0.1 eV.", "Moments that are too large can reverse the polarisation's sign, as they do in iron.", "In our tests r²SCAN made most magnetic metals' net moments too large, a few by over half. A weak moment can be several times too large, and even a large one may not be real."], "caution": "Some of these results are doubtful; see the notes after them.", "values": {"magnetic_order": "ferrimagnetic", "kind_of_order_is_decided_in_this_method": false, "net_moment_μB_per_formula_unit": 0.84, "magnetisation_T": 0.091, "site_moments_μB": {"Ni1": -0.26, "Ni2": 0.27, "Ru": 0.55, "S1": 0.05}, "spin_polarisation_at_fermi_level_percent": 6, "list_of_orders": [{"order": "the ground state's order (spins opposed in all of the Ni1–Ru pairs at 3.38 Å, all of the Ni1–Ni2 pairs at 3.91 Å and none of the Ru–Ru pairs at 5.90 Å)", "energy_meV_per_magnetic_atom": 0}, {"order": "spins opposed in all of the Ru–Ru pairs at 5.90 Å (no moment on Ni)", "energy_meV_per_magnetic_atom": 0.4}, {"order": "parallel spins on Ni1 with Ni2 opposed (0.2 μB on only half of the Ni and no moment on Ru)", "energy_meV_per_magnetic_atom": 59}]}, "structure": {"cell": {"a": 6.579, "b": 6.843, "c": 9.623}, "sites": [["Ni", "4a", 0, 0, 0], ["Ni", "4e", 0, 0.25, 0.6279], ["Ru", "4c", 0.25, 0.25, 0.25], ["S", "8h", 0, 0.0048, 0.2395], ["S", "8i", 0.2358, 0.25, 0.0047]], "relaxed_in": "r²SCAN", "starting_structure": "a calculated one from the Alexandria database"}, "ground_state": {"method": "r²SCAN", "program": "dft", "energy_above_hull_meV_per_atom": 96}, "notes_on_the_results": {"notes": ["By their coarse meshes of k-points, the list's energies can be several meV off.", "The magnetic order is undecided, since the lowest states are too close to rank with confidence. One of them has opposed spins and no net moment, and the values are for another.", "This is the lowest state found from 19 collinear starts. The list's distances and energies, per Ru, are from rougher runs with fewer k-points, on the structure relaxed from parallel spins. Some spins of a parallel start turned over by themselves, so there is no relaxed parallel state to compare with. The list leaves out the state without moments, which lies at +60.", "The ground state leaves out spin–orbit coupling, which is strong on Ru, and can change or remove the moments, and with them the order and any gap."]}}